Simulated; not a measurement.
{"material": "amorphous Sm₀.₇B₀.₃O₁.₅ on GaN", "family": "amorphous insulators on GaN and silicon carbide", "design": {"channel": "GaN", "host": "Sm", "guest": "B", "share": 0.3, "nitrogen": 0}, "what": "one periodic stack of amorphous Sm₀.₇B₀.₃O₁.₅ and GaN(0001), with two interfaces", "formula": "Ga120Sm31B13H18N120O75", "method": "Quenched from the melt with the learned potential PET-MAD, and partly relaxed in r²SCAN (our DFT code) with the channel's inner planes held. The barriers use this stack's line-up, HSE06 edges for the channel, and dielectric-dependent PBE0 edges for the vibrating glass. The channel is two mirrored halves, whose backs are capped with hydrogen and face each other across a gap.", "check_against_measurements": {"summary": "Barriers for holes were compared with 18 photoemission values from three groups, mostly of simple oxides on GaN. A change of insulator within one group's values was 0.63 eV off, against 1.03 eV for predicting no change, but among the metal oxides alone it was hardly better than predicting no change. Barriers for electrons failed the same check (1.6 eV off, no better than no change), and oxynitrides, the interface's own dipole and the other properties are unchecked.", "properties": {"barrier for holes": {"bar": "missed, with an error in a change of 0.63 eV, where 0.5 was allowed and predicting no change gives 1.03", "least_change_taken_as_resolved": "0.65 eV"}}, "failed": {"barrier for electrons": "an error in a change of 1.63 eV, against a bar of 0.50 and 1.60 for predicting no change"}}, "known_limit": "Against 12 measured cases on GaN and SiC, ten of this method's conduction edges were within about 0.8 eV, as often high as low. MgO's was about 3 eV too low, and that of an oxide of Al and Ti 1.5 eV too high. So a change in the barrier for electrons between insulators was no better than predicting none. Where our DFT code holds a lanthanide's 4f shell in the core, it uses pslibrary's PAW files with an added f projector. That projector was set by agreement with VASP, so a repeat in VASP isn't wholly independent.", "caveats": ["The learned potential treated Sm as Y. DFT has Sm with its 4f shell in the core, so the edges leave out any 4f levels.", "By our own rule, a cell is partly crystallised if its cations' strongest Bragg peak is over half a perfect crystal's. Glassy ones have 0.15 to 0.4 of it, and some lie between.", "The hybrid's gaps of these glasses can miss those of real films by about 2 eV either way. Silica's is 9.9 eV against a measured 8.9 (Afanas'ev and Stesmans, 2000), and MgO's barriers on GaN are 2.3 eV for holes and 0.1 for electrons, against a measured 1.2 and 2.8 (Supardan and colleagues, 2019)."], "quench_ps": 13.8, "partly_crystallised": false, "strongest_bragg_peak_of_the_cations": 0.25, "barriers_ev": {"electrons": 1.831, "holes": 1.138}, "r2scan_gap_at_one_k_point_ev": 2.387, "largest_force_left_ev_angstrom": 0.309, "structure_from_learned_potential": {"lattice_angstrom": [[9.567, 5.524, 0.0], [-9.567, 5.524, 0.0], [0.0, 0.0, 45.821]], "sites_fractional": [["Ga", 0.0033, 0.4994, 0.6132], ["Ga", 0.1651, 0.8343, 0.6137], ["Ga", 0.0034, 0.0034, 0.6122], ["Ga", 0.1702, 0.3379, 0.611], ["Ga", 0.3345, 0.6714, 0.6147], ["Ga", 0.3353, 0.1694, 0.6088], ["Ga", 0.5032, 0.5084, 0.6119], ["Ga", 0.669, 0.8346, 0.6118], ["Ga", 0.5037, 0.0066, 0.6105], ["Ga", 0.6694, 0.3378, 0.6113], ["Ga", 0.8348, 0.6737, 0.6133], ["Ga", 0.8363, 0.1676, 0.614], ["N", 0.1683, 0.6686, 0.5989], ["N", 0.3334, 0.0001, 0.5979], ["N", 0.1697, 0.1702, 0.5975], ["N", 0.3374, 0.508, 0.5984], ["N", 0.5018, 0.8379, 0.5996], ["N", 0.5029, 0.3405, 0.5981], ["N", 0.6693, 0.6698, 0.5973], ["N", 0.8345, 0.0007, 0.5985], ["N", 0.6701, 0.1717, 0.5981], ["N", 0.836, 0.5039, 0.5998], ["N", 0.0021, 0.8364, 0.5982], ["N", 0.0005, 0.3329, 0.5983], ["Ga", 0.1671, 0.6669, 0.5564], ["Ga", 0.3325, 0.9987, 0.5553], ["Ga", 0.1663, 0.1668, 0.5551], ["Ga", 0.3341, 0.5017, 0.5559], ["Ga", 0.4998, 0.8331, 0.5561], ["Ga", 0.501, 0.3351, 0.5553], ["Ga", 0.6675, 0.6671, 0.5554], ["Ga", 0.8336, 0.0002, 0.556], ["Ga", 0.6678, 0.1674, 0.5555], ["Ga", 0.8344, 0.5012, 0.5563], ["Ga", 0.0004, 0.8336, 0.556], ["Ga", 0.9995, 0.3332, 0.5559], ["N", 0.0, 0.5, 0.5417], ["N", 0.1667, 0.8333, 0.5417], ["N", 0.0, 0.0, 0.5417], ["N", 0.1667, 0.3333, 0.5417], ["N", 0.3333, 0.6667, 0.5417], ["N", 0.3333, 0.1667, 0.5417], ["N", 0.5, 0.5, 0.5417], ["N", 0.6667, 0.8333, 0.5417], ["N", 0.5, 0.0, 0.5417], ["N", 0.6667, 0.3333, 0.5417], ["N", 0.8333, 0.6667, 0.5417], ["N", 0.8333, 0.1667, 0.5417], ["Ga", 0.0, 0.5, 0.499], ["Ga", 0.1667, 0.8333, 0.499], ["Ga", 0.0, 0.0, 0.499], ["Ga", 0.1667, 0.3333, 0.499], ["Ga", 0.3333, 0.6667, 0.499], ["Ga", 0.3333, 0.1667, 0.499], ["Ga", 0.5, 0.5, 0.499], ["Ga", 0.6667, 0.8333, 0.499], ["Ga", 0.5, 0.0, 0.499], ["Ga", 0.6667, 0.3333, 0.499], ["Ga", 0.8333, 0.6667, 0.499], ["Ga", 0.8333, 0.1667, 0.499], ["N", 0.1667, 0.6667, 0.485], ["N", 0.3333, 1.0, 0.485], ["N", 0.1667, 0.1667, 0.485], ["N", 0.3333, 0.5, 0.485], ["N", 0.5, 0.8333, 0.485], ["N", 0.5, 0.3333, 0.485], ["N", 0.6667, 0.6667, 0.485], ["N", 0.8333, 1.0, 0.485], ["N", 0.6667, 0.1667, 0.485], ["N", 0.8333, 0.5, 0.485], ["N", 0.0, 0.8333, 0.485], ["N", 1.0, 0.3333, 0.485], ["Ga", 0.1667, 0.6667, 0.4423], ["Ga", 0.3333, 1.0, 0.4423], ["Ga", 0.1667, 0.1667, 0.4423], ["Ga", 0.3333, 0.5, 0.4423], ["Ga", 0.5, 0.8333, 0.4423], ["Ga", 0.5, 0.3333, 0.4423], ["Ga", 0.6667, 0.6667, 0.4423], ["Ga", 0.8333, 1.0, 0.4423], ["Ga", 0.6667, 0.1667, 0.4423], ["Ga", 0.8333, 0.5, 0.4423], ["Ga", 0.0, 0.8333, 0.4423], ["Ga", 1.0, 0.3333, 0.4423], ["N", 0.0, 0.5, 0.4283], ["N", 0.1667, 0.8333, 0.4283], ["N", 0.0, 0.0, 0.4283], ["N", 0.1667, 0.3333, 0.4283], ["N", 0.3333, 0.6667, 0.4283], ["N", 0.3333, 0.1667, 0.4283], ["N", 0.5, 0.5, 0.4283], ["N", 0.6667, 0.8333, 0.4283], ["N", 0.5, 0.0, 0.4283], ["N", 0.6667, 0.3333, 0.4283], ["N", 0.8333, 0.6667, 0.4283], ["N", 0.8333, 0.1667, 0.4283], ["Ga", 0.0, 0.5, 0.3856], ["Ga", 0.1667, 0.8333, 0.3856], ["Ga", 0.0, 0.0, 0.3856], ["Ga", 0.1667, 0.3333, 0.3856], ["Ga", 0.3333, 0.6667, 0.3856], ["Ga", 0.3333, 0.1667, 0.3856], ["Ga", 0.5, 0.5, 0.3856], ["Ga", 0.6667, 0.8333, 0.3856], ["Ga", 0.5, 0.0, 0.3856], ["Ga", 0.6667, 0.3333, 0.3856], ["Ga", 0.8333, 0.6667, 0.3856], ["Ga", 0.8333, 0.1667, 0.3856], ["N", 0.1667, 0.6667, 0.3716], ["N", 0.3333, 1.0, 0.3716], ["N", 0.1667, 0.1667, 0.3716], ["N", 0.3333, 0.5, 0.3716], ["N", 0.5, 0.8333, 0.3716], ["N", 0.5, 0.3333, 0.3716], ["N", 0.6667, 0.6667, 0.3716], ["N", 0.8333, 1.0, 0.3716], ["N", 0.6667, 0.1667, 0.3716], ["N", 0.8333, 0.5, 0.3716], ["N", 0.0, 0.8333, 0.3716], ["N", 1.0, 0.3333, 0.3716], ["H", 0.3333, 1.0, 0.3494], ["H", 0.1667, 0.1667, 0.3494], ["H", 0.3333, 0.5, 0.3494], ["H", 0.5, 0.8333, 0.3494], ["H", 0.6667, 0.6667, 0.3494], ["H", 0.6667, 0.1667, 0.3494], ["H", 0.8333, 0.5, 0.3494], ["H", 0.0, 0.8333, 0.3494], ["H", 1.0, 0.3333, 0.3494], ["Ga", 0.9866, 0.4916, 0.997], ["Ga", 0.165, 0.8367, 0.0002], ["Ga", 0.001, 0.0008, 0.0002], ["Ga", 0.1673, 0.3392, 0.9975], ["Ga", 0.342, 0.6684, 0.9983], ["Ga", 0.3328, 0.1671, 0.0027], ["Ga", 0.5047, 0.4984, 0.9953], ["Ga", 0.6657, 0.8278, 0.9997], ["Ga", 0.498, 0.9972, 0.0031], ["Ga", 0.6641, 0.3252, 0.0033], ["Ga", 0.8352, 0.6687, 0.0005], ["Ga", 0.832, 0.1608, 0.9992], ["N", 0.1643, 0.663, 0.0089], ["N", 0.3305, 0.9988, 0.0158], ["N", 0.1655, 0.1719, 0.014], ["N", 0.338, 0.5004, 0.012], ["N", 0.5013, 0.8303, 0.0151], ["N", 0.4999, 0.333, 0.0138], ["N", 0.6643, 0.662, 0.0137], ["N", 0.8327, 0.9943, 0.0135], ["N", 0.6685, 0.1619, 0.0156], ["N", 0.8302, 0.498, 0.0145], ["N", 0.0021, 0.8363, 0.015], ["N", 0.9974, 0.3332, 0.0127], ["Ga", 0.1664, 0.6657, 0.0552], ["Ga", 0.3328, 0.9998, 0.0576], ["Ga", 0.1659, 0.1678, 0.0565], ["Ga", 0.3346, 0.4997, 0.0552], ["Ga", 0.5004, 0.8322, 0.057], ["Ga", 0.5, 0.3346, 0.0566], ["Ga", 0.6656, 0.6654, 0.056], ["Ga", 0.8331, 0.9989, 0.0563], ["Ga", 0.6676, 0.1659, 0.0575], ["Ga", 0.8339, 0.5004, 0.0568], ["Ga", 0.0002, 0.8341, 0.057], ["Ga", 0.9999, 0.3335, 0.0556], ["N", 0.0, 0.5, 0.0706], ["N", 0.1667, 0.8333, 0.0706], ["N", 0.0, 0.0, 0.0706], ["N", 0.1667, 0.3333, 0.0706], ["N", 0.3333, 0.6667, 0.0706], ["N", 0.3333, 0.1667, 0.0706], ["N", 0.5, 0.5, 0.0706], ["N", 0.6667, 0.8333, 0.0706], ["N", 0.5, 0.0, 0.0706], ["N", 0.6667, 0.3333, 0.0706], ["N", 0.8333, 0.6667, 0.0706], ["N", 0.8333, 0.1667, 0.0706], ["Ga", 0.0, 0.5, 0.1134], ["Ga", 0.1667, 0.8333, 0.1134], ["Ga", 0.0, 0.0, 0.1134], ["Ga", 0.1667, 0.3333, 0.1134], ["Ga", 0.3333, 0.6667, 0.1134], ["Ga", 0.3333, 0.1667, 0.1134], ["Ga", 0.5, 0.5, 0.1134], ["Ga", 0.6667, 0.8333, 0.1134], ["Ga", 0.5, 0.0, 0.1134], ["Ga", 0.6667, 0.3333, 0.1134], ["Ga", 0.8333, 0.6667, 0.1134], ["Ga", 0.8333, 0.1667, 0.1134], ["N", 0.1667, 0.6667, 0.1273], ["N", 0.3333, 1.0, 0.1273], ["N", 0.1667, 0.1667, 0.1273], ["N", 0.3333, 0.5, 0.1273], ["N", 0.5, 0.8333, 0.1273], ["N", 0.5, 0.3333, 0.1273], ["N", 0.6667, 0.6667, 0.1273], ["N", 0.8333, 1.0, 0.1273], ["N", 0.6667, 0.1667, 0.1273], ["N", 0.8333, 0.5, 0.1273], ["N", 0.0, 0.8333, 0.1273], ["N", 1.0, 0.3333, 0.1273], ["Ga", 0.1667, 0.6667, 0.17], ["Ga", 0.3333, 1.0, 0.17], ["Ga", 0.1667, 0.1667, 0.17], ["Ga", 0.3333, 0.5, 0.17], ["Ga", 0.5, 0.8333, 0.17], ["Ga", 0.5, 0.3333, 0.17], ["Ga", 0.6667, 0.6667, 0.17], ["Ga", 0.8333, 1.0, 0.17], ["Ga", 0.6667, 0.1667, 0.17], ["Ga", 0.8333, 0.5, 0.17], ["Ga", 0.0, 0.8333, 0.17], ["Ga", 1.0, 0.3333, 0.17], ["N", 0.0, 0.5, 0.184], ["N", 0.1667, 0.8333, 0.184], ["N", 0.0, 0.0, 0.184], ["N", 0.1667, 0.3333, 0.184], ["N", 0.3333, 0.6667, 0.184], ["N", 0.3333, 0.1667, 0.184], ["N", 0.5, 0.5, 0.184], ["N", 0.6667, 0.8333, 0.184], ["N", 0.5, 0.0, 0.184], ["N", 0.6667, 0.3333, 0.184], ["N", 0.8333, 0.6667, 0.184], ["N", 0.8333, 0.1667, 0.184], ["Ga", 0.0, 0.5, 0.2267], ["Ga", 0.1667, 0.8333, 0.2267], ["Ga", 0.0, 0.0, 0.2267], ["Ga", 0.1667, 0.3333, 0.2267], ["Ga", 0.3333, 0.6667, 0.2267], ["Ga", 0.3333, 0.1667, 0.2267], ["Ga", 0.5, 0.5, 0.2267], ["Ga", 0.6667, 0.8333, 0.2267], ["Ga", 0.5, 0.0, 0.2267], ["Ga", 0.6667, 0.3333, 0.2267], ["Ga", 0.8333, 0.6667, 0.2267], ["Ga", 0.8333, 0.1667, 0.2267], ["N", 0.1667, 0.6667, 0.2407], ["N", 0.3333, 1.0, 0.2407], ["N", 0.1667, 0.1667, 0.2407], ["N", 0.3333, 0.5, 0.2407], ["N", 0.5, 0.8333, 0.2407], ["N", 0.5, 0.3333, 0.2407], ["N", 0.6667, 0.6667, 0.2407], ["N", 0.8333, 1.0, 0.2407], ["N", 0.6667, 0.1667, 0.2407], ["N", 0.8333, 0.5, 0.2407], ["N", 0.0, 0.8333, 0.2407], ["N", 1.0, 0.3333, 0.2407], ["H", 0.3333, 1.0, 0.263], ["H", 0.1667, 0.1667, 0.263], ["H", 0.3333, 0.5, 0.263], ["H", 0.5, 0.8333, 0.263], ["H", 0.6667, 0.6667, 0.263], ["H", 0.6667, 0.1667, 0.263], ["H", 0.8333, 0.5, 0.263], ["H", 0.0, 0.8333, 0.263], ["H", 1.0, 0.3333, 0.263], ["O", 0.3219, 0.0357, 0.7101], ["Sm", 0.8721, 0.8897, 0.6839], ["O", 0.6594, 0.2965, 0.9624], ["O", 0.9101, 0.4593, 0.9571], ["O", 0.8166, 0.1475, 0.6527], ["O", 0.7646, 0.8648, 0.8057], ["O", 0.5202, 0.9418, 0.7121], ["O", 0.8321, 0.6861, 0.6531], ["O", 0.5803, 0.4858, 0.7451], ["O", 0.7995, 0.5024, 0.7061], ["O", 0.7359, 0.4451, 0.9229], ["O", 0.8317, 0.2292, 0.9049], ["O", 0.9284, 0.4702, 0.759], ["Sm", 0.471, 0.2893, 0.9271], ["Sm", 0.506, 0.0438, 0.7519], ["Sm", 0.2128, 0.8889, 0.8077], ["O", 0.7905, 0.0042, 0.7109], ["O", 0.4986, 0.0507, 0.6529], ["Sm", 0.8289, 0.6233, 0.7464], ["O", 0.1646, 0.6739, 0.706], ["O", 0.518, 0.4837, 0.9551], ["Sm", 0.7284, 0.6547, 0.9279], ["O", 0.7048, 0.4958, 0.7887], ["O", 0.8316, 0.1345, 0.9599], ["Sm", 0.1983, 0.1897, 0.6772], ["Sm", 0.1301, 0.93, 0.7392], ["Sm", 0.1787, 0.6509, 0.7543], ["Sm", 0.4719, 0.4749, 0.8346], ["O", 0.657, 0.8022, 0.6523], ["O", 0.4533, 0.382, 0.7885], ["O", 0.6029, 0.9334, 0.7723], ["B", 0.5291, 0.7932, 0.9463], ["B", 0.8524, 0.3373, 0.7474], ["O", 0.8881, 0.3027, 0.7207], ["B", 0.8203, 0.887, 0.7781], ["O", 0.9532, 0.7812, 0.7115], ["O", 0.2315, 0.057, 0.7765], ["Sm", 0.1749, 0.4948, 0.6793], ["O", 0.5091, 0.5869, 0.8953], ["B", 0.4205, 0.175, 0.7111], ["O", 0.6478, 0.8055, 0.9588], ["Sm", 0.011, 0.1913, 0.9301], ["O", 0.589, 0.704, 0.8496], ["B", 0.9034, 0.629, 0.8665], ["O", 0.9344, 0.5217, 0.8611], ["O", 0.7628, 0.7885, 0.7568], ["Sm", 0.1657, 0.4525, 0.8132], ["Sm", 0.5926, 0.8055, 0.7319], ["O", 0.0557, 0.0301, 0.9592], ["Sm", 0.5333, 0.8051, 0.8135], ["O", 0.8638, 0.6737, 0.842], ["Sm", 0.8122, 0.12, 0.7992], ["Sm", 0.3406, 0.4198, 0.7469], ["O", 0.6269, 0.6745, 0.6952], ["Sm", 0.9879, 0.1743, 0.7337], ["O", 0.0249, 0.0216, 0.6517], ["O", 0.3696, 0.625, 0.7408], ["O", 0.9574, 0.1122, 0.8297], ["O", 0.8583, 0.6925, 0.9622], ["B", 0.4952, 0.175, 0.6532], ["O", 0.1605, 0.369, 0.958], ["O", 0.1416, 0.3181, 0.7745], ["O", 0.5282, 0.5417, 0.6528], ["Sm", 0.2166, 0.1703, 0.8721], ["B", 0.1773, 0.0234, 0.9588], ["O", 0.1417, 0.636, 0.8049], ["B", 0.6012, 0.6738, 0.6654], ["O", 0.0644, 0.0564, 0.7117], ["O", 0.3948, 0.6959, 0.9577], ["O", 0.3377, 0.6834, 0.6554], ["O", 0.2413, 0.3311, 0.8396], ["O", 0.3711, 0.1753, 0.6505], ["Sm", 0.7142, 0.1387, 0.6905], ["O", 0.998, 0.0864, 0.8862], ["O", 0.0096, 0.4931, 0.6532], ["Sm", 0.3346, 0.8546, 0.6811], ["O", 0.1743, 0.8961, 0.9599], ["Sm", 0.9323, 0.2383, 0.8651], ["O", 0.5593, 0.2162, 0.7135], ["O", 0.4496, 0.0877, 0.9126], ["O", 0.749, 0.2254, 0.7633], ["O", 0.3897, 0.586, 0.8074], ["Sm", 0.6047, 0.4455, 0.6917], ["B", 0.7716, 0.4076, 0.9484], ["Sm", 0.2983, 0.5052, 0.9215], ["O", 0.668, 0.0312, 0.837], ["O", 0.3857, 0.279, 0.7088], ["B", 0.5504, 0.0455, 0.8371], ["O", 0.0872, 0.9578, 0.8345], ["B", 0.4642, 0.2055, 0.8484], ["O", 0.1633, 0.8279, 0.6536], ["Sm", 0.9874, 0.5132, 0.9085], ["O", 0.7333, 0.7947, 0.8909], ["O", 0.1942, 0.3484, 0.6504], ["Sm", 0.9748, 0.6457, 0.6783], ["Sm", 0.879, 0.8908, 0.851], ["O", 0.3039, 0.8688, 0.7619], ["O", 0.9309, 0.0232, 0.772], ["O", 0.3414, 0.1322, 0.834], ["Sm", 0.9055, 0.5277, 0.8113], ["O", 0.0994, 0.3872, 0.8953], ["O", 0.4823, 0.316, 0.8657], ["Sm", 0.3289, 0.8688, 0.9307], ["O", 0.918, 0.6806, 0.8939], ["O", 0.4298, 0.9357, 0.8257], ["B", 0.5803, 0.4504, 0.7746], ["O", 0.5691, 0.1715, 0.8463], ["Sm", 0.1479, 0.1459, 0.8052], ["B", 0.6072, 0.6999, 0.8795], ["O", 0.0235, 0.7497, 0.7714], ["O", 0.3064, 0.1446, 0.9617], ["O", 0.4855, 0.9825, 0.9645], ["O", 0.5315, 0.8614, 0.9212], ["O", 0.2035, 0.6542, 0.9154], ["O", 0.2821, 0.2851, 0.9116], ["Sm", 0.6507, 0.0996, 0.9313], ["O", 0.1781, 0.3436, 0.7109], ["O", 0.6206, 0.3006, 0.6531], ["O", 0.9296, 0.3384, 0.8198]]}, "structure_after_r2scan": {"lattice_angstrom": [[9.567, 5.524, 0.0], [-9.567, 5.524, 0.0], [0.0, 0.0, 45.821]], "sites_fractional": [["Ga", 0.0044, 0.4978, 0.6137], ["Ga", 0.1664, 0.8336, 0.6138], ["Ga", 0.0032, 0.0014, 0.6109], ["Ga", 0.1697, 0.3371, 0.6116], ["Ga", 0.3326, 0.6686, 0.6151], ["Ga", 0.3376, 0.1687, 0.6085], ["Ga", 0.5022, 0.5068, 0.6111], ["Ga", 0.6672, 0.8325, 0.6112], ["Ga", 0.5041, 0.0039, 0.6105], ["Ga", 0.6716, 0.3368, 0.6108], ["Ga", 0.834, 0.6705, 0.6129], ["Ga", 0.8362, 0.1652, 0.6142], ["N", 0.168, 0.6674, 0.599], ["N", 0.3348, 0.9994, 0.5978], ["N", 0.1719, 0.1705, 0.5976], ["N", 0.3361, 0.5062, 0.5982], ["N", 0.5001, 0.8354, 0.5993], ["N", 0.5048, 0.3398, 0.5979], ["N", 0.6692, 0.6684, 0.597], ["N", 0.8337, 0.9987, 0.5982], ["N", 0.6704, 0.1697, 0.598], ["N", 0.8374, 0.5026, 0.5995], ["N", 0.002, 0.8335, 0.598], ["N", 0.0003, 0.3311, 0.5984], ["Ga", 0.167, 0.6667, 0.5566], ["Ga", 0.3326, 0.9984, 0.5553], ["Ga", 0.1668, 0.1674, 0.5552], ["Ga", 0.3335, 0.5015, 0.5559], ["Ga", 0.4992, 0.8327, 0.556], ["Ga", 0.5013, 0.3352, 0.5551], ["Ga", 0.6676, 0.6671, 0.5552], ["Ga", 0.8332, 0.0001, 0.5558], ["Ga", 0.6679, 0.1671, 0.5555], ["Ga", 0.8348, 0.5011, 0.5562], ["Ga", 0.0004, 0.833, 0.5559], ["Ga", 0.9995, 0.333, 0.5561], ["N", 0.0, 0.5, 0.5417], ["N", 0.1667, 0.8333, 0.5417], ["N", 0.0, 0.0, 0.5417], ["N", 0.1667, 0.3333, 0.5417], ["N", 0.3333, 0.6667, 0.5417], ["N", 0.3333, 0.1667, 0.5417], ["N", 0.5, 0.5, 0.5417], ["N", 0.6667, 0.8333, 0.5417], ["N", 0.5, 0.0, 0.5417], ["N", 0.6667, 0.3333, 0.5417], ["N", 0.8333, 0.6667, 0.5417], ["N", 0.8333, 0.1667, 0.5417], ["Ga", 0.0, 0.5, 0.499], ["Ga", 0.1667, 0.8333, 0.499], ["Ga", 0.0, 0.0, 0.499], ["Ga", 0.1667, 0.3333, 0.499], ["Ga", 0.3333, 0.6667, 0.499], ["Ga", 0.3333, 0.1667, 0.499], ["Ga", 0.5, 0.5, 0.499], ["Ga", 0.6667, 0.8333, 0.499], ["Ga", 0.5, 0.0, 0.499], ["Ga", 0.6667, 0.3333, 0.499], ["Ga", 0.8333, 0.6667, 0.499], ["Ga", 0.8333, 0.1667, 0.499], ["N", 0.1667, 0.6667, 0.485], ["N", 0.3333, 1.0, 0.485], ["N", 0.1667, 0.1667, 0.485], ["N", 0.3333, 0.5, 0.485], ["N", 0.5, 0.8333, 0.485], ["N", 0.5, 0.3333, 0.485], ["N", 0.6667, 0.6667, 0.485], ["N", 0.8333, 1.0, 0.485], ["N", 0.6667, 0.1667, 0.485], ["N", 0.8333, 0.5, 0.485], ["N", 0.0, 0.8333, 0.485], ["N", 1.0, 0.3333, 0.485], ["Ga", 0.1667, 0.6667, 0.4423], ["Ga", 0.3333, 1.0, 0.4423], ["Ga", 0.1667, 0.1667, 0.4423], ["Ga", 0.3333, 0.5, 0.4423], ["Ga", 0.5, 0.8333, 0.4423], ["Ga", 0.5, 0.3333, 0.4423], ["Ga", 0.6667, 0.6667, 0.4423], ["Ga", 0.8333, 1.0, 0.4423], ["Ga", 0.6667, 0.1667, 0.4423], ["Ga", 0.8333, 0.5, 0.4423], ["Ga", 0.0, 0.8333, 0.4423], ["Ga", 1.0, 0.3333, 0.4423], ["N", 0.0, 0.5, 0.4283], ["N", 0.1667, 0.8333, 0.4283], ["N", 0.0, 0.0, 0.4283], ["N", 0.1667, 0.3333, 0.4283], ["N", 0.3333, 0.6667, 0.4283], ["N", 0.3333, 0.1667, 0.4283], ["N", 0.5, 0.5, 0.4283], ["N", 0.6667, 0.8333, 0.4283], ["N", 0.5, 0.0, 0.4283], ["N", 0.6667, 0.3333, 0.4283], ["N", 0.8333, 0.6667, 0.4283], ["N", 0.8333, 0.1667, 0.4283], ["Ga", 0.0, 0.5, 0.3856], ["Ga", 0.1667, 0.8333, 0.3856], ["Ga", 0.0, 0.0, 0.3856], ["Ga", 0.1667, 0.3333, 0.3856], ["Ga", 0.3333, 0.6667, 0.3856], ["Ga", 0.3333, 0.1667, 0.3856], ["Ga", 0.5, 0.5, 0.3856], ["Ga", 0.6667, 0.8333, 0.3856], ["Ga", 0.5, 0.0, 0.3856], ["Ga", 0.6667, 0.3333, 0.3856], ["Ga", 0.8333, 0.6667, 0.3856], ["Ga", 0.8333, 0.1667, 0.3856], ["N", 0.1667, 0.6667, 0.3716], ["N", 0.3333, 1.0, 0.3716], ["N", 0.1667, 0.1667, 0.3716], ["N", 0.3333, 0.5, 0.3716], ["N", 0.5, 0.8333, 0.3716], ["N", 0.5, 0.3333, 0.3716], ["N", 0.6667, 0.6667, 0.3716], ["N", 0.8333, 1.0, 0.3716], ["N", 0.6667, 0.1667, 0.3716], ["N", 0.8333, 0.5, 0.3716], ["N", 0.0, 0.8333, 0.3716], ["N", 1.0, 0.3333, 0.3716], ["H", 0.3333, 1.0, 0.3494], ["H", 0.1667, 0.1667, 0.3494], ["H", 0.3333, 0.5, 0.3494], ["H", 0.5, 0.8333, 0.3494], ["H", 0.6667, 0.6667, 0.3494], ["H", 0.6667, 0.1667, 0.3494], ["H", 0.8333, 0.5, 0.3494], ["H", 0.0, 0.8333, 0.3494], ["H", 1.0, 0.3333, 0.3494], ["Ga", 0.9845, 0.4922, 0.9975], ["Ga", 0.1634, 0.8354, 0.0013], ["Ga", 0.9988, 0.9992, 0.0018], ["Ga", 0.1653, 0.3416, 0.9974], ["Ga", 0.3397, 0.6688, 0.9985], ["Ga", 0.3307, 0.1673, 0.0028], ["Ga", 0.5021, 0.4993, 0.9959], ["Ga", 0.6635, 0.8282, 0.0003], ["Ga", 0.4969, 0.9981, 0.0031], ["Ga", 0.6628, 0.3265, 0.0035], ["Ga", 0.8331, 0.6691, 0.0006], ["Ga", 0.829, 0.1594, 0.0002], ["N", 0.1628, 0.6626, 0.0096], ["N", 0.3295, 0.9995, 0.0159], ["N", 0.164, 0.173, 0.014], ["N", 0.3358, 0.5012, 0.0122], ["N", 0.4994, 0.8309, 0.0152], ["N", 0.4978, 0.3331, 0.0138], ["N", 0.6624, 0.6624, 0.014], ["N", 0.8308, 0.9933, 0.0143], ["N", 0.6666, 0.1629, 0.0158], ["N", 0.8284, 0.4989, 0.0148], ["N", 0.0005, 0.835, 0.0156], ["N", 0.9951, 0.333, 0.0128], ["Ga", 0.1662, 0.6655, 0.0554], ["Ga", 0.3328, 1.0, 0.0577], ["Ga", 0.1659, 0.1684, 0.0566], ["Ga", 0.3343, 0.4999, 0.0553], ["Ga", 0.5002, 0.8325, 0.0571], ["Ga", 0.4997, 0.3346, 0.0567], ["Ga", 0.6654, 0.6655, 0.0561], ["Ga", 0.8326, 0.9987, 0.0568], ["Ga", 0.6673, 0.166, 0.0576], ["Ga", 0.8335, 0.5006, 0.0569], ["Ga", 0.9998, 0.8336, 0.0574], ["Ga", 0.9997, 0.3336, 0.0557], ["N", 0.0, 0.5, 0.0706], ["N", 0.1667, 0.8333, 0.0706], ["N", 0.0, 0.0, 0.0706], ["N", 0.1667, 0.3333, 0.0706], ["N", 0.3333, 0.6667, 0.0706], ["N", 0.3333, 0.1667, 0.0706], ["N", 0.5, 0.5, 0.0706], ["N", 0.6667, 0.8333, 0.0706], ["N", 0.5, 0.0, 0.0706], ["N", 0.6667, 0.3333, 0.0706], ["N", 0.8333, 0.6667, 0.0706], ["N", 0.8333, 0.1667, 0.0706], ["Ga", 0.0, 0.5, 0.1134], ["Ga", 0.1667, 0.8333, 0.1134], ["Ga", 0.0, 0.0, 0.1134], ["Ga", 0.1667, 0.3333, 0.1134], ["Ga", 0.3333, 0.6667, 0.1134], ["Ga", 0.3333, 0.1667, 0.1134], ["Ga", 0.5, 0.5, 0.1134], ["Ga", 0.6667, 0.8333, 0.1134], ["Ga", 0.5, 0.0, 0.1134], ["Ga", 0.6667, 0.3333, 0.1134], ["Ga", 0.8333, 0.6667, 0.1134], ["Ga", 0.8333, 0.1667, 0.1134], ["N", 0.1667, 0.6667, 0.1273], ["N", 0.3333, 1.0, 0.1273], ["N", 0.1667, 0.1667, 0.1273], ["N", 0.3333, 0.5, 0.1273], ["N", 0.5, 0.8333, 0.1273], ["N", 0.5, 0.3333, 0.1273], ["N", 0.6667, 0.6667, 0.1273], ["N", 0.8333, 1.0, 0.1273], ["N", 0.6667, 0.1667, 0.1273], ["N", 0.8333, 0.5, 0.1273], ["N", 0.0, 0.8333, 0.1273], ["N", 1.0, 0.3333, 0.1273], ["Ga", 0.1667, 0.6667, 0.17], ["Ga", 0.3333, 1.0, 0.17], ["Ga", 0.1667, 0.1667, 0.17], ["Ga", 0.3333, 0.5, 0.17], ["Ga", 0.5, 0.8333, 0.17], ["Ga", 0.5, 0.3333, 0.17], ["Ga", 0.6667, 0.6667, 0.17], ["Ga", 0.8333, 1.0, 0.17], ["Ga", 0.6667, 0.1667, 0.17], ["Ga", 0.8333, 0.5, 0.17], ["Ga", 0.0, 0.8333, 0.17], ["Ga", 1.0, 0.3333, 0.17], ["N", 0.0, 0.5, 0.184], ["N", 0.1667, 0.8333, 0.184], ["N", 0.0, 0.0, 0.184], ["N", 0.1667, 0.3333, 0.184], ["N", 0.3333, 0.6667, 0.184], ["N", 0.3333, 0.1667, 0.184], ["N", 0.5, 0.5, 0.184], ["N", 0.6667, 0.8333, 0.184], ["N", 0.5, 0.0, 0.184], ["N", 0.6667, 0.3333, 0.184], ["N", 0.8333, 0.6667, 0.184], ["N", 0.8333, 0.1667, 0.184], ["Ga", 0.0, 0.5, 0.2267], ["Ga", 0.1667, 0.8333, 0.2267], ["Ga", 0.0, 0.0, 0.2267], ["Ga", 0.1667, 0.3333, 0.2267], ["Ga", 0.3333, 0.6667, 0.2267], ["Ga", 0.3333, 0.1667, 0.2267], ["Ga", 0.5, 0.5, 0.2267], ["Ga", 0.6667, 0.8333, 0.2267], ["Ga", 0.5, 0.0, 0.2267], ["Ga", 0.6667, 0.3333, 0.2267], ["Ga", 0.8333, 0.6667, 0.2267], ["Ga", 0.8333, 0.1667, 0.2267], ["N", 0.1667, 0.6667, 0.2407], ["N", 0.3333, 1.0, 0.2407], ["N", 0.1667, 0.1667, 0.2407], ["N", 0.3333, 0.5, 0.2407], ["N", 0.5, 0.8333, 0.2407], ["N", 0.5, 0.3333, 0.2407], ["N", 0.6667, 0.6667, 0.2407], ["N", 0.8333, 1.0, 0.2407], ["N", 0.6667, 0.1667, 0.2407], ["N", 0.8333, 0.5, 0.2407], ["N", 0.0, 0.8333, 0.2407], ["N", 1.0, 0.3333, 0.2407], ["H", 0.3333, 1.0, 0.263], ["H", 0.1667, 0.1667, 0.263], ["H", 0.3333, 0.5, 0.263], ["H", 0.5, 0.8333, 0.263], ["H", 0.6667, 0.6667, 0.263], ["H", 0.6667, 0.1667, 0.263], ["H", 0.8333, 0.5, 0.263], ["H", 0.0, 0.8333, 0.263], ["H", 1.0, 0.3333, 0.263], ["O", 0.3297, 0.0358, 0.7131], ["Sm", 0.8635, 0.8833, 0.682], ["O", 0.6591, 0.302, 0.9628], ["O", 0.9091, 0.4686, 0.9583], ["O", 0.8186, 0.1413, 0.6529], ["O", 0.7781, 0.8689, 0.8077], ["O", 0.5287, 0.954, 0.7149], ["O", 0.8235, 0.6731, 0.6528], ["O", 0.5794, 0.4788, 0.7458], ["O", 0.8001, 0.484, 0.7066], ["O", 0.7365, 0.4541, 0.9238], ["O", 0.8666, 0.2662, 0.9104], ["O", 0.9415, 0.469, 0.7598], ["Sm", 0.4644, 0.2955, 0.925], ["Sm", 0.5095, 0.0512, 0.7562], ["Sm", 0.2382, 0.8793, 0.8155], ["O", 0.7882, 0.9999, 0.7108], ["O", 0.5045, 0.0486, 0.6527], ["Sm", 0.8277, 0.6058, 0.7478], ["O", 0.162, 0.7262, 0.7148], ["O", 0.5095, 0.4878, 0.9556], ["Sm", 0.7162, 0.6632, 0.9274], ["O", 0.6825, 0.4588, 0.7908], ["O", 0.8219, 0.1236, 0.9614], ["Sm", 0.2026, 0.1803, 0.6764], ["Sm", 0.1239, 0.9084, 0.7391], ["Sm", 0.1973, 0.6417, 0.7597], ["Sm", 0.5348, 0.451, 0.8342], ["O", 0.6478, 0.7978, 0.6514], ["O", 0.4376, 0.3456, 0.7858], ["O", 0.6357, 0.9526, 0.773], ["B", 0.5229, 0.7946, 0.9469], ["B", 0.8881, 0.3479, 0.7439], ["O", 0.9419, 0.3392, 0.7169], ["B", 0.8295, 0.8705, 0.7801], ["O", 0.9255, 0.7659, 0.7133], ["O", 0.2791, 0.0352, 0.7771], ["Sm", 0.1762, 0.4866, 0.6833], ["O", 0.5017, 0.556, 0.8945], ["B", 0.4255, 0.1755, 0.7129], ["O", 0.6405, 0.8043, 0.9595], ["Sm", 0.0079, 0.177, 0.9324], ["O", 0.5267, 0.6514, 0.8466], ["B", 0.856, 0.6055, 0.8657], ["O", 0.8836, 0.4962, 0.8618], ["O", 0.7506, 0.7675, 0.7609], ["Sm", 0.176, 0.442, 0.8241], ["Sm", 0.594, 0.806, 0.7316], ["O", 0.049, 0.0209, 0.9609], ["Sm", 0.5172, 0.7884, 0.8077], ["O", 0.7938, 0.6311, 0.8421], ["Sm", 0.8472, 0.1209, 0.7972], ["Sm", 0.3395, 0.4291, 0.7477], ["O", 0.6197, 0.67, 0.694], ["Sm", 0.9903, 0.162, 0.7342], ["O", 0.0238, 0.0145, 0.6499], ["O", 0.3501, 0.6189, 0.7253], ["O", 0.0153, 0.1492, 0.8318], ["O", 0.8515, 0.695, 0.9624], ["B", 0.5037, 0.1731, 0.6525], ["O", 0.1574, 0.3754, 0.9578], ["O", 0.1308, 0.2905, 0.7746], ["O", 0.52, 0.5379, 0.6517], ["Sm", 0.1949, 0.1714, 0.8689], ["B", 0.1726, 0.018, 0.9598], ["O", 0.1505, 0.6349, 0.8155], ["B", 0.5906, 0.6689, 0.6645], ["O", 0.0631, 0.0387, 0.7107], ["O", 0.3874, 0.7004, 0.9578], ["O", 0.3334, 0.6783, 0.6554], ["O", 0.3025, 0.338, 0.8351], ["O", 0.3821, 0.177, 0.6498], ["Sm", 0.7263, 0.1579, 0.6922], ["O", 0.9672, 0.0699, 0.8876], ["O", 0.0111, 0.4898, 0.6535], ["Sm", 0.3427, 0.8536, 0.6834], ["O", 0.1692, 0.8907, 0.9611], ["Sm", 0.9002, 0.2259, 0.8646], ["O", 0.5649, 0.2202, 0.7151], ["O", 0.4428, 0.0868, 0.9125], ["O", 0.7896, 0.2195, 0.7555], ["O", 0.3569, 0.5788, 0.7877], ["Sm", 0.6041, 0.4435, 0.6903], ["B", 0.7712, 0.416, 0.9494], ["Sm", 0.2927, 0.5035, 0.9181], ["O", 0.7013, 0.0332, 0.8383], ["O", 0.3884, 0.2759, 0.7099], ["B", 0.5772, 0.0289, 0.8447], ["O", 0.0978, 0.9522, 0.8375], ["B", 0.4837, 0.182, 0.8588], ["O", 0.1683, 0.8321, 0.6537], ["Sm", 0.9754, 0.513, 0.9072], ["O", 0.6942, 0.7789, 0.8847], ["O", 0.1917, 0.3466, 0.6509], ["Sm", 0.9784, 0.6457, 0.679], ["Sm", 0.8801, 0.8855, 0.8523], ["O", 0.3588, 0.8425, 0.7758], ["O", 0.9549, 0.9929, 0.7726], ["O", 0.3694, 0.1169, 0.8414], ["Sm", 0.9142, 0.5278, 0.8111], ["O", 0.1224, 0.4005, 0.8764], ["O", 0.512, 0.3064, 0.8721], ["Sm", 0.3215, 0.8663, 0.9298], ["O", 0.9002, 0.6873, 0.8901], ["O", 0.4531, 0.9177, 0.8364], ["B", 0.5669, 0.4229, 0.7735], ["O", 0.5902, 0.1457, 0.8592], ["Sm", 0.1947, 0.1526, 0.8011], ["B", 0.5731, 0.6682, 0.8754], ["O", 0.0319, 0.7351, 0.7759], ["O", 0.2999, 0.1402, 0.9619], ["O", 0.4881, 0.9861, 0.9644], ["O", 0.5297, 0.86, 0.9211], ["O", 0.1992, 0.6477, 0.9125], ["O", 0.2535, 0.2703, 0.9123], ["Sm", 0.651, 0.1073, 0.9304], ["O", 0.1809, 0.3236, 0.7111], ["O", 0.6298, 0.2979, 0.6528], ["O", 0.9304, 0.3358, 0.819]]}, "definitions": "The barrier for holes is the channel's valence edge less the insulator's, and that for electrons is the insulator's conduction edge less the channel's. By our own rule, the glass's valence edge passes over one filled level for every 20 anions, which in oxides usually puts it 0.2 to 0.7 eV under the highest, and with nitrogen can put it further. Its conduction edge passes over up to as many empty levels that are spread over fewer than ten atoms.", "run_times": ["r²SCAN and HSE06 on the channel's crystal in our DFT code (4 atoms): 11 s on 16 vCPUs (Intel Xeon).", "melt, quench and vibrations of the glass with PET-MAD, 6 runs (100 atoms): 1,105 to 3,260 s each on 4 vCPUs (AMD EPYC, Intel Xeon).", "r²SCAN relaxation of the glass in our DFT code, 6 runs (100 atoms): 294 to 645 s each on 16 vCPUs (AMD EPYC, Intel Xeon).", "levels of the glass in our DFT code, once with HSE06 and twice with dielectric-dependent PBE0, 6 runs (100 atoms): 169 to 279 s each on 16 vCPUs (AMD EPYC, Intel Xeon).", "melt and quench of the insulator on the channel with PET-MAD, 10 runs (287 atoms): 917 to 2,361 s each on 16 vCPUs (AMD EPYC, Intel Xeon).", "r²SCAN relaxation of the stack in our DFT code, 10 runs (377 atoms): 479 to 1,450 s each on 16 vCPUs (AMD EPYC, Intel Xeon)."]}